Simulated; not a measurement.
{"formula": "LaZr2Zn9", "space_group": "R-3m", "property": "a calculation that gave no result", "of": {"calculation": "magnetocrystalline anisotropy", "settings": {"functional": "r2SCAN", "self-consistent": false}}, "method": {"name": "magnetocrystalline anisotropy, for the crystal as relaxed in r²SCAN", "program": "dft"}, "notes": ["The remaining notes are on the crystal's structure and ground state.", "r²SCAN can give a metal moments that are too large, or that the real one lacks, and can choose the wrong order."], "structure": {"cell": {"a": 5.299, "c": 25.307}, "sites": [["La", "3a", 0, 0, 0], ["Zr", "6c", 0, 0, 0.1455], ["Zn", "3b", 0, 0, 0.5], ["Zn", "6c", 0, 0, 0.3356], ["Zn", "18h", 0.1629, 0.8371, 0.2475]], "relaxed_in": "r²SCAN", "starting_structure": "a calculated one from the Alexandria database"}, "ground_state": {"method": "r²SCAN", "program": "dft", "energy_above_hull_meV_per_atom": 4, "magnetic_order": "ferromagnetic"}, "notes_on_the_results": {"notes": ["The anisotropy is not settled, since the spins' response to spin–orbit coupling could not be solved."]}, "run_times": {"this_calculation": ["r²SCAN single point with force-theorem magnetic anisotropy, stopped by an error (12 atoms, 196 k-points, spin-polarised): 35 s on 16 vCPUs (AMD EPYC)."]}}